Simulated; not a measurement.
{"formula": "RuSb", "space_group": "Pnma", "property": "optical response and colour of a metal", "method": {"name": "r²SCAN", "program": "dft", "known_error": "In our tests on 21 metals, its reflectance near 633 nm missed the measured one by 4 percentage points in the median, but by 19 to 28 in copper, TiN and AuAl₂, and in an earlier test by 38 in VN."}, "notes": ["The spectrum is that of independent particles, without local fields or spin–orbit coupling. The free electrons' damping isn't calculated, but taken as 0.1 eV. The transitions between bands are smeared by 0.1 eV, and their lifetimes, which would smooth peaks and dips, are left out.", "A reflectance is a flat surface's at normal incidence, and the colour is that of its mirror reflection in daylight. They and ε are means over polarisations. The film is free-standing and has that mean ε, and the sunlight is AM1.5G. The sphere is far smaller than the wavelength, and a value for a range is a mean over photon energy. The dip is the lowest clear local minimum from 390 to 750 nm, and its place is only rough.", "The lowest plasmon is taken as the first energy at which ε₁ rises through zero with an ε₂ under 2, or under 5 if that zero is sharp. The strongest peak of energy loss can lie far higher. Over 8 eV ε₁ often grazes zero, so the plasmon can be many eV wide, and another zero could have counted. Its energy hasn't been tested against measurement."], "values": {"unscreened_plasma_energy_of_free_electrons_eV": 3.79, "least_unscreened_plasma_energy_over_polarisations_eV": 3.13, "polarisation_of_plasmon_and_onset": "along b", "lowest_plasmon_eV": 20.64, "interband_onset_eV": null, "reflectance_percent": {"450 nm": 38, "550 nm": 47, "633 nm": 47, "650 nm": 46}, "permittivity_at_633_nm": {"ε1": 11, "ε2": 18}, "dip_in_reflectance": {"wavelength_nm": 460, "reflectance_percent": 38}, "interband_ε2": {"0.5 eV": 24, "0.75 eV": 17, "1 eV": 15, "1.25 eV": 15, "1.5 eV": 13, "2 eV": 19, "3 eV": 13, "5 eV": 15}, "colour_CIELAB": {"L*": 74, "a*": -2, "b*": 9, "C*": 9}, "sunlight_absorbed_by_an_opaque_piece_percent": 53, "daylight_through_a_10_nm_film_percent": 27, "width_of_hyperbolic_range_eV": 0.0, "absorption_of_a_small_sphere_in_water_um2_per_um3": {"400 to 700 nm": 12, "700 to 1350 nm": 6.2}, "mean_interband_ε2_from_800_to_2500_nm": 16}, "structure": {"cell": {"a": 5.885, "b": 3.807, "c": 6.607}, "sites": [["Ru", "4c", 0.0049, 0.25, 0.2077], ["Sb", "4c", 0.2008, 0.25, 0.5818]], "relaxed_in": "r²SCAN", "starting_structure": "a measured one from the Crystallography Open Database"}, "ground_state": {"method": "r²SCAN", "program": "dft", "energy_above_hull_meV_per_atom": 65, "magnetic_order": "none"}, "notes_on_the_results": {"notes": ["The DFT code found the electrons' ground state again for the spectrum, with its own PAW datasets, at the structure that an earlier build had relaxed. The spectrum's ε₁ includes, at each photon energy, the part from the empty bands above those that are summed, and from the atoms' cores where their datasets allow that.", "The free electrons' plasma energy is 3.79 eV (3.1 along a, 4.5 along b and 3.6 along c). The plasmon is given for light polarised along b, where the crystal conducts best. That polarisation's ε₁ first rises through zero at 1.06 eV, but with an ε₂ of 17 that is too damped to count as a plasmon. The lowest zero that is sharp, or has little loss, is the plasmon at 20.64 eV.", "Up to 8 eV, the mean ε₂ of the transitions between bands has local peaks of 19 at 2.1 eV, 15 at 3.9 eV and 16 at 5.1 eV. For light polarised along b, the ε₂ of the transitions between bands is already over 1 at 0.3 eV, the lowest energy that is looked at, so no onset is given. A clear window, in which it stays under 1 just above the plasmon, is looked for only where the plasmon lies under 5 eV.", "At 633 nm, depending on the polarisation, it reflects 44% along a, 46% along b and 50% along c, a contrast of 6 points.", "The absorption of a small sphere of it in water has no strong, clear peak between 0.5 and 5 eV, but rises to 28 μm² per μm³ by 5 eV. The sphere's plasmon needs ε₁ near −3.5 and a small ε₂.", "From 0.69 eV to 1.06 eV, ε₁ is negative for one polarisation and positive for another, and that is the widest of several such stretches. But to count as hyperbolic it has to be larger in size than ε₂ in both, and no such range is 0.05 eV wide. Within that stretch it comes nearest at 0.96 eV, where ε is 5.5 + 18i along a, −5.4 + 17i along b and 0.76 + 16i along c.", "ε₁ only grazes zero at the plasmon of 20.64 eV, so a small change in ε₁ would remove that crossing. At energies just above the plasmon it stays under 0.01, and it turns negative again at 20.78 eV. Its widest positive stretch after that is from 20.97 eV to the spectrum's end, at 24.00 eV."]}, "run_times": {"this_property": ["r²SCAN single point with independent-particle optics (8 atoms, 400 k-points, 66 empty bands, k·p interpolation between 200 of the k-points): 98 s on 16 vCPUs (Intel Xeon)."]}}